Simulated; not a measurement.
{"formula": "Fe3CrSn2(PO4)6", "space_group": "R3", "property": "relaxed structure and formation energy", "method": {"name": "r²SCAN+U (U = 2.5 eV on Fe and 1 eV on Cr)", "program": "dft", "known_error": "On oxides and halides with a U in our tests, it missed measured formation enthalpies by 0.03 eV per atom and volumes by 1% on average. Its competing phases and elements may have used any of our builds. Put on one zero, their energies agreed within 0.13 meV per atom in nine of ten, but about one magnetic run in fifty ended in another state."}, "notes": ["A learned potential took the relaxation's first steps, and DFT finished it. No distortion of lower symmetry was looked for, except any that an order of spins or orbitals brings, so the crystal may be unstable against one.", "The values with spin–orbit coupling rest on a further run, with no atom moved and the spins started along c. All the others leave it out.", "The hull is built from a list of measured and predicted phases of these elements, in the same method. Most of those were relaxed by a learned potential and then loosely by DFT, which in a few left the potential's cell as it was.", "The energies of the metals with a U, and of O₂, F₂ and Cl₂, each have a shift that is fitted to measured formation enthalpies.", "A label such as Fe1 counts that element's sites, in the structure's order.", "The formation energy is relative to Fe's fitted energy, Cr's fitted energy, grey Sn, black P (measured enthalpies usually start from red P or else from white P, which lies higher) and O₂'s fitted energy.", "In our tests on oxides, the gap in r²SCAN with a U missed measured ones by 0.5 eV on average, and was about as often too wide as too narrow.", "r²SCAN+U can choose the wrong magnetic order, or give one to a crystal that really has none."], "values": {"formation_energy_eV_per_atom": -2.19, "energy_above_hull_meV_per_atom": 88, "band_gap_eV": 0.87, "gap_is_direct": false, "least_direct_gap_eV": 0.91, "density_g_per_cm3": 3.74, "volume_Å3_per_atom": 12.65, "magnetic_order": "ferrimagnetic", "kind_of_order_is_decided_in_this_method": true, "net_moment_μB_per_formula_unit": 2.0, "formation_energy_with_spin_orbit_eV_per_atom": -2.188, "band_gap_with_spin_orbit_eV": 0.86, "dimensions_of_bonding": 3, "is_polar": true, "nearest_neighbours_Å": {"P–O": 1.5, "Cr–O": 1.9, "Fe–O": 1.9, "Sn–O": 2.13}, "neighbours": {"Fe1": "6 O (3 at 1.90 and 3 at 2.06 Å) [FeO₆ octahedron, angles 84 to 99°]", "Fe2 and Fe3": "6 O (3 at 1.92 to 1.93 and 3 at 2.21 to 2.22 Å) [FeO₆ octahedron, uneven bonds, angles 69 to 100°]", "Cr": "6 O (3 at 1.90 and 3 at 2.01 Å) [CrO₆ octahedron, angles 86 to 97°]", "Sn1": "6 O at 2.13 Å", "Sn2": "6 O (3 at 2.39 and 3 at 2.42 Å)", "P1 and P2": "4 O at 1.50 to 1.59 Å", "O1, O2 and O5": "1 P at 1.50 to 1.53 Å and 1 Fe at 1.90 to 1.93 Å (P–O–Fe 149 to 152°)", "O3": "1 P at 1.53 Å, 1 Cr at 2.01 Å (P–O–Cr 138°) and 1 Sn at 2.42 Å", "O4 and O8": "1 P at 1.59 Å, 1 Sn at 2.13 Å and 1 Fe at 2.21 to 2.22 Å", "O6": "1 P at 1.50 Å and 1 Cr at 1.90 Å (P–O–Cr 154°)", "O7": "1 P at 1.53 Å, 1 Fe at 2.06 Å (P–O–Fe 137°) and 1 Sn at 2.39 Å"}, "shortest_distances_of_other_pairs_Å": {"Cr–Sn": 3.07, "Fe–Sn": 3.07}, "lowest_mixture_of_other_formulas": [{"formula": "SnP2O7", "space_group": "P-1", "share_of_atoms": 0.312, "formation_energy_eV_per_atom": -2.341, "structure_is_from": "the Materials Project"}, {"formula": "Fe7(PO4)6", "space_group": "P-1", "share_of_atoms": 0.257, "formation_energy_eV_per_atom": -2.199, "structure_is_from": "the Materials Project"}, {"formula": "Fe2P2O7", "space_group": "P2_1/c", "share_of_atoms": 0.191, "formation_energy_eV_per_atom": -2.231, "structure_is_from": "the Materials Project"}, {"formula": "CrPO4", "space_group": "Imma", "share_of_atoms": 0.167, "formation_energy_eV_per_atom": -2.47, "structure_is_from": "the Materials Project"}, {"formula": "SnO2", "space_group": "P4_2/mnm", "share_of_atoms": 0.073, "formation_energy_eV_per_atom": -1.968, "structure_is_from": "the Materials Project"}], "energy_above_that_mixture_meV_per_atom": 88}, "structure": {"cell": {"a": 8.603, "c": 21.313}, "sites": [["Fe", "3a", 0, 0, 0], ["Fe", "3a", 0, 0, 0.2033], ["Fe", "3a", 0, 0, 0.5064], ["Cr", "3a", 0, 0, 0.712], ["Sn", "3a", 0, 0, 0.3549], ["Sn", "3a", 0, 0, 0.8558], ["P", "9b", 0.0382, 0.6613, 0.7669], ["P", "9b", 0.0469, 0.3737, 0.2761], ["O", "9b", -0.0103, 0.1922, 0.5482], ["O", "9b", 0.0025, 0.8067, 0.0422], ["O", "9b", 0.0002, 0.8166, 0.7699], ["O", "9b", 0.0382, 0.1847, 0.2819], ["O", "9b", 0.1325, 0.6615, 0.8278], ["O", "9b", 0.1422, 0.4742, 0.3341], ["O", "9b", 0.1485, 0.4799, 0.6056], ["O", "9b", 0.1857, 0.7025, 0.095]], "relaxed_in": "r²SCAN+U (U = 2.5 eV on Fe and 1 eV on Cr)", "before_relaxation": {"source": "a calculated one from the Materials Project", "space_group": "R3", "cell": {"a": 8.668, "c": 21.783}, "sites": [["Fe", "3a", 0, 0, 0], ["Fe", "3a", 0, 0, 0.202], ["Fe", "3a", 0, 0, 0.4995], ["Cr", "3a", 0, 0, 0.7065], ["Sn", "3a", 0, 0, 0.3506], ["Sn", "3a", 0, 0, 0.8544], ["P", "9b", 0.0416, 0.6668, 0.767], ["P", "9b", 0.0462, 0.3781, 0.2687], ["O", "9b", 0.0014, 0.1969, 0.5427], ["O", "9b", 0.0054, 0.807, 0.042], ["O", "9b", 0.0193, 0.8354, 0.7686], ["O", "9b", 0.0218, 0.1848, 0.2713], ["O", "9b", 0.1393, 0.6739, 0.8263], ["O", "9b", 0.1439, 0.4695, 0.3273], ["O", "9b", 0.1686, 0.479, 0.6003], ["O", "9b", 0.169, 0.686, 0.0981]]}}, "notes_on_the_results": {"notes": ["Through its 6 O, each Fe shares a face with 1 Sn, and corners with 6 P. Through its 6 O, Cr shares a face with 1 Sn, and corners with 6 P. Through its 6 O, Sn1 shares faces with 2 Fe, and corners with 6 P. Through its 6 O, Sn2 shares faces with 1 Fe and 1 Cr, and corners with 6 P. Through its 4 O, each P shares corners with 3 Fe, 1 Cr and 2 Sn.", "No other structure of this formula was found to lie lower.", "Occupations of the d shells' natural orbitals, out of 1 for each spin, with U = 1 eV on Cr and 2.5 eV on Fe: Fe1, majority 1.00, 0.99 × 4 and minority 0.21 × 2, 0.10 × 2, 0.08; Fe2, majority 1.00, 0.99 × 4 and minority 0.21 × 2, 0.11 × 2, 0.08; Fe3, majority 1.00, 0.99 × 4 and minority 0.21 × 2, 0.12 × 2, 0.09; Cr, majority 0.98, 0.97 × 2, 0.27 × 2 and minority 0.22 × 2, 0.09 × 2, 0.08.", "The band gap is indirect, from the zone-boundary point k = (0, 0, 1.5) to the zone-boundary point k = (0.5, 0, 0.5). Both edges of the gap belong to the minority spin. The least direct gap within one spin lies at a point near k = (0.17, 0.25, 1.47). Here k is in the reciprocal axes of the conventional cell."]}, "run_times": {"relaxation_and_ground_state": ["The learned potential PET-OMat, first guess at the structure, which DFT may not use (36 atoms): 14 s on 4 vCPUs (AMD EPYC).", "r²SCAN+U single point, 45 runs: from 10 s (36 atoms, 3×3×3 k-mesh, spin-polarised, light settings) to 3.4 min (72 atoms, 64 k-points, spin-polarised) on 16 vCPUs (AMD EPYC), summing to 23 min.", "r²SCAN+U relaxation, 2 runs (36 atoms, 50 k-points): 36 s (10 steps) and 60 s (spin-polarised, 12 steps) on 16 vCPUs (AMD EPYC).", "r²SCAN+U single point (36 atoms, 3×3×3 k-mesh, light settings): 51 s on 4 vCPUs (AMD EPYC).", "r²SCAN+U single point with band energies, 3 runs (36 atoms, spin-polarised): from 25 s (3×3×3 k-mesh, bands at 15 k-points) to 1.9 min (128 k-points, bands at 68 k-points) on 16 vCPUs (AMD EPYC), summing to 3.6 min.", "r²SCAN+U+SOC single point with band energies (36 atoms, 3×3×3 k-mesh, bands at 15 k-points): 57 s on 16 vCPUs (AMD EPYC).", "Together these used 7.8 vCPU-hours."]}}